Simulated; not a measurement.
{"formula": "NbTe3", "space_group": "Cmcm", "property": "plasma frequency and Fermi velocity", "method": {"name": "r²SCAN+rVV10", "program": "The DFT code and BoltzTraP2 26.3.1", "known_error": "In our tests on 28 metals, its plasma frequencies missed the measured ones by 13% in the median and were mostly too high, most of all in the magnets Fe and FeSn, at 1.7 and 2.6 times the measured."}, "notes": ["BoltzTraP2 interpolated the bands from 465 irreducible k-points. The sums over the Fermi surface are at 300 K, without spin–orbit coupling. The plasma frequency is Drude's, unscreened. All electrons are taken to have one mean free path λ, which isn't calculated. Correlations that make electrons heavier are left out."], "values": {"plasma_frequency_eV": 3.13, "rms_fermi_velocity_1e5_m_per_s": 4.92, "resistivity_times_mean_free_path_1e-16_ohm_m2": 25.6, "lowest_plasma_frequency_eV": 1.5, "highest_plasma_frequency_eV": 4.42, "resistivity_times_mean_free_path_along_best_axis_1e-16_ohm_m2": 13.3, "resistivity_times_mean_free_path_along_worst_axis_1e-16_ohm_m2": 98.6}, "structure": {"cell": {"a": 3.638, "b": 13.539, "c": 8.71}, "sites": [["Nb", "4c", 0, 0.238, 0.25], ["Te", "4c", 0, 0.5807, 0.25], ["Te", "8f", 0, 0.1488, 0.5649]], "relaxed_in": "r²SCAN+rVV10", "starting_structure": "a calculated one from the Alexandria database"}, "ground_state": {"method": "r²SCAN+rVV10", "program": "dft", "energy_above_hull_meV_per_atom": 17, "magnetic_order": "none"}, "notes_on_the_results": {"notes": ["The plasma frequency is 4.42 eV along a, 2.75 along c and 1.50 along b, with a root mean square of 3.13.", "The resistivity times λ is 13.3 × 10⁻¹⁶ Ω m² along a, 31.6 along c and 98.6 along b, with a harmonic mean of 25.6."]}, "run_times": {"this_property": ["r²SCAN+rVV10 single point with band energies, 5 runs (8 atoms, 270 k-points): from 8 s (bands at 81 k-points) to 18 s (bands at 320 k-points) on 16 vCPUs, summing to 65 s.", "BoltzTraP2, band interpolation and Boltzmann transport, 3 runs (8 atoms, 5 bands): from 3 s (81 irreducible k-points) to 4 s (465 irreducible k-points) on 4 vCPUs (Intel Xeon), summing to 10 s.", "Together these used 18 vCPU-minutes."]}}